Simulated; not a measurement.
{"formula": "Cr2CoRh", "space_group": "I4/mmm", "property": "Bader charges", "method": {"name": "r²SCAN, with Bader's analysis of the density", "program": "our DFT code", "known_error": "In our tests on over 100 crystals, our DFT code's and VASP's mean charges of an element differed by 0.01 e in the median, and by about 0.3 e at most, in perchlorates, where our DFT code's match a calculation with all the electrons."}, "notes": ["A Bader charge is not an oxidation state: in a salt it's usually smaller, and in an alloy it also counts how the atoms share the space.", "Our own script averages the atoms' charges, and gives any maximum of the density on a bond between two like atoms of a non-metal or metalloid to those atoms.", "Electrons between the atoms, as in an electride, count as an atom's unless the density has a maximum there.", "The remaining notes are on the crystal's structure and ground state.", "r²SCAN puts the magnetic metals Cr, Fe and Co too low in energy beside many of their compounds, so one that has been made can seem unstable, most of all where that element is among its competing phases.", "r²SCAN can give a metal moments that are too large, or that the real one lacks, and can choose the wrong order.", "r²SCAN's large moments on Cr made several metals' volumes over 5% too large in our tests."], "caution": "The crystal's structure or ground state is in some doubt; see the notes after the results.", "values": {"mean_charges_e": {"Cr": 0.62, "Co": -0.21, "Rh": -1.04}, "mean_basin_volumes_Å3": {"Cr": 10.9, "Co": 12.5, "Rh": 17.3}}, "structure": {"cell": {"a": 3.665, "c": 7.692}, "sites": [["Cr", "4d", 0, 0.5, 0.25], ["Co", "2a", 0, 0, 0], ["Rh", "2b", 0, 0, 0.5]], "relaxed_in": "r²SCAN", "starting_structure": "a calculated one from the Alexandria database"}, "ground_state": {"method": "r²SCAN", "program": "our DFT code", "energy_above_hull_meV_per_atom": 113, "magnetic_order": "antiferromagnetic"}, "notes_on_the_results": {"notes": ["The remaining notes are on the crystal's structure and ground state.", "In its magnetic order, a distortion strains the crystal by up to 0.8%, which is averaged out in the structure that is given."]}, "run_times": {"this_property": ["Our DFT code, r²SCAN single point with Bader charges (8 atoms, 880 k-points, spin-polarised): 84 s on 16 vCPUs (Intel Xeon)."]}}